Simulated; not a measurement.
{"material": "amorphous Al₄₀Ta₃₇Zr₁₈Si₅ oxide", "nominal_atomic_percent": {"Al": 13.4, "O": 66.5, "Si": 1.68, "Ta": 12.4, "Zr": 6.03}, "how_its_cells_were_made": "The learned potential PET-MAD-S 1.6 cooled 6 melts of about 100 atoms (starting temperature 4000 to 4500 K) at 87 to 98 K/ps, with its pressure corrected to DFT's, to 45% of their starting temperature, and then to 300 K in a few ps. VASP, in r²SCAN+rVV10 without spin, then relaxed each glass's atoms and volume at 0 K. Springs kept the hot anions from pairing. So fast a quench leaves more disorder than a real glass has, and the composition may really crystallise or unmix.", "cell": "Number 5 of 6. One cell's values scatter about the glass's.", "atoms_in_the_cell": {"Al": 14, "O": 67, "Si": 2, "Ta": 12, "Zr": 6}, "structure": {"method": "A learned potential's quench, last relaxed in r²SCAN+rVV10 by our DFT code.", "cubic_cell_side_angstrom": 10.897, "positions_angstrom": {"Al": [[1.3, 6.05, 3.06], [1.8, 3.11, 2.62], [9.34, 2.84, 7.83], [4.27, 7.66, 4.18], [5.39, 1.76, 7.55], [8.62, 2.69, 10.89], [5.87, 9.74, 3.43], [7.67, 0.74, 2.44], [6.28, 9.72, 6.29], [8.7, 10.64, 10.87], [2.77, 8.11, 6.59], [8.78, 8.72, 2.68], [2.5, 5.29, 5.18], [6.77, 4.64, 7.52]], "O": [[7.0, 8.42, 2.87], [0.01, 3.23, 7.03], [7.46, 3.84, 10.5], [4.15, 10.54, 10.24], [7.95, 5.07, 3.08], [9.73, 8.41, 8.11], [2.45, 7.52, 3.31], [2.43, 4.66, 3.49], [0.92, 8.2, 6.73], [1.47, 9.17, 8.99], [9.1, 8.91, 10.5], [3.31, 2.24, 2.71], [7.39, 7.36, 9.17], [10.65, 10.54, 6.2], [0.37, 2.92, 3.66], [5.74, 5.03, 9.02], [9.36, 3.7, 4.95], [2.52, 8.77, 0.85], [4.82, 7.47, 10.19], [5.3, 6.48, 3.43], [0.25, 5.86, 7.84], [6.12, 1.34, 9.07], [7.78, 1.26, 0.58], [4.25, 9.1, 2.9], [3.73, 2.12, 7.87], [3.82, 7.79, 7.94], [10.32, 0.56, 3.64], [1.69, 10.01, 2.98], [1.57, 1.49, 6.22], [6.08, 9.08, 7.94], [9.22, 6.89, 5.97], [6.32, 3.08, 6.82], [3.83, 4.81, 10.84], [5.82, 0.49, 2.06], [8.05, 2.25, 3.26], [7.11, 10.89, 4.09], [1.67, 6.16, 1.31], [9.61, 8.8, 4.19], [1.32, 1.21, 8.86], [8.87, 1.7, 6.49], [2.6, 4.23, 6.53], [6.18, 6.17, 6.88], [8.53, 4.39, 7.56], [9.75, 3.08, 1.25], [10.56, 5.39, 2.75], [5.98, 0.55, 6.4], [8.73, 10.32, 1.91], [5.41, 8.91, 5.02], [8.07, 9.41, 6.57], [2.08, 6.74, 9.58], [8.65, 10.86, 9.04], [2.94, 9.84, 6.47], [5.54, 2.48, 4.28], [5.62, 4.18, 2.05], [3.38, 6.84, 5.51], [0.84, 5.87, 4.99], [6.89, 9.95, 10.53], [1.54, 3.74, 9.34], [5.21, 2.41, 0.4], [10.39, 0.35, 0.25], [10.51, 6.81, 10.41], [8.71, 7.22, 1.63], [9.71, 2.53, 9.53], [6.37, 6.09, 0.68], [10.62, 8.71, 1.65], [1.47, 3.6, 0.92], [1.23, 1.31, 1.59]], "Si": [[9.79, 7.81, 0.55], [2.68, 8.87, 2.42]], "Ta": [[2.03, 2.85, 7.65], [2.06, 5.16, 10.74], [7.98, 9.16, 8.7], [0.15, 10.74, 2.11], [5.71, 0.53, 10.65], [5.64, 7.1, 8.47], [6.84, 6.42, 2.42], [9.52, 3.9, 3.0], [9.82, 8.7, 6.01], [5.75, 4.39, 0.02], [5.07, 2.43, 2.5], [0.44, 7.43, 8.74]], "Zr": [[10.65, 1.74, 5.31], [1.39, 10.55, 7.38], [0.61, 2.06, 10.61], [7.2, 1.85, 5.22], [3.32, 8.66, 9.95], [10.18, 5.21, 6.17]]}}, "density": {"method": "The volume that VASP's r²SCAN+rVV10 gave after the learned potential's quench.", "known_error": "It was 4% from the measured density (root mean square) in 45 oxide glasses and dense films.", "g_per_cm3": 5.42}, "thermal_conductivity": {"method": "Calculated by the harmonic theory of Allen and Feldman, in r²SCAN+rVV10 without spin, by our plane-wave PAW DFT code. That relaxed the cell's atoms again at its volume, to 0.003 eV/Å, and found its force constants by perturbation theory, at 500 eV and Γ. They were interpolated to 4×4×4 wavevectors, with the long-ranged forces of the Born charges. A mode's diffusivity sums its couplings to the others by the heat flux, and we gave that sum's delta function a Gaussian's standard deviation of 1.3 meV, which is four spacings of the lower half of the modes. The modes have Bose–Einstein statistics, and the structure is frozen at every temperature. Anharmonicity, the long free paths of sound waves, any electrons' heat and a film's interfaces are left out.", "known_error": "It usually reads low, and it failed its check on films. For about 55 bulk oxide glasses at room temperature, it gave a median 0.8 of the measured value, and 0.65 to 1.1 for eight in ten. About a quarter of those were measured as diffusivities, which we multiplied by our own heat capacities. For 19 oxide and nitride films the median was 0.8 too, but that range was 0.5 to 1.6, and it predicted the changes between one laboratory's films no better than assuming none. In–Zn and In–Ga–Zn oxides read 0.45 to 0.75, and no oxide of Hf or Zr could be checked. Other temperatures are nearly unchecked, and the cold values can be much lower still, as Si₃N₄'s was at 100 K.", "at_300_k_w_per_m_k": 0.763, "along_x_y_and_z_at_300_k_w_per_m_k": [0.737, 0.75, 0.803], "by_temperature_w_per_m_k": {"100 K": 0.359, "150 K": 0.505, "200 K": 0.616, "250 K": 0.7, "300 K": 0.763, "400 K": 0.847, "500 K": 0.897, "600 K": 0.929}}, "dielectric_response": {"method": "Perturbation theory in r²SCAN+rVV10 by our DFT code, on a shifted 2×2×2 mesh, with the ions' part from the harmonic modes at Γ. One soft mode can dominate that part in a cell.", "known_error": "These weren't themselves checked against measurements. In 356 oxide cells both constants were a median 2% above those of a method in VASP, whose static constant erred by about 25% against measured oxides. That one was 1.6 to 1.8 times too high for five of nine films with much La or Zr, and only 0.4 to 0.6 of the four highest measured constants, those of Nb₂O₅, SrTa₂O₆, LaLuO₃ and a bismuth borate.", "electronic_dielectric_constant": 3.58, "static_dielectric_constant": 12.7, "mean_born_charges_e": {"Al": 3.04, "O": -2.17, "Si": 3.68, "Ta": 5.48, "Zr": 4.93}}, "run_times": ["r²SCAN+rVV10 relaxation, perturbation theory with a field and Allen–Feldman sums in our DFT code (101 atoms): 541 s on 16 vCPUs (AMD EPYC)."]}